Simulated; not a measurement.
{"formula": "VSbO2Cl", "space_group": "P2_1/m", "property": "orbital make-up of the electronic states", "method": {"name": "r²SCAN+U (U = 1 eV on V), with Löwdin's projections of the states", "program": "our DFT code", "known_error": "In our tests on eleven compounds of Cr to Ni, VASP's U, which acts on other orbitals than our DFT code's, gave the d states 1 to 9 points more of the valence edge, in one made the lowest empty state another band's, and moved the d states' centre up by up to 0.4 eV and the anion's p down by up to 0.6 in the five where those were compared, while another choice of orbitals often changes a share by 10 to 60% of itself."}, "notes": ["Our DFT code projects the states on free atoms' orbitals, made orthogonal by Löwdin's method, and our own script averages over energy, so counts and shares are approximate.", "A shell's centre is the mean energy of the middle 80% of its filled states, over all its element's atoms, and its marks are the means around their 10% and 90% points. Its count includes its share of the bonds, so a formally empty shell has one too.", "What a shell has below the lowest energy that is counted, as in the 2s bands of N, O and F, is left out, so its count can be short.", "Energies are from the valence-band top, and states are counted down to −12 eV, or −17 for Sb 5s. A shell may have gaps between its marks, so its centre is a mean and needn't be a level. Weight in a distant band can pull a mark far out, and the centre too.", "The U lowers the filled states of the shell that it acts on and raises the empty ones, so these figures depend on its size.", "The shares of the highest filled and the lowest empty state are means over any states that are degenerate with them. Those within 0.3 eV can differ, since a flatter band nearby can outweigh that state.", "The rest of the states lies in shells that aren't named, such as most elements' outer s, or in no orbital, as between the atoms. Most metals' empty p shells aren't projected on, so their neighbours' counts and shares take in part of that weight.", "These states are calculated without spin–orbit coupling, which would split Sb 5p.", "The remaining notes are on the crystal's structure and ground state.", "In our tests on oxides, the gap in r²SCAN with a U missed measured ones by 0.5 eV on average, and was about as often too wide as too narrow.", "r²SCAN+U can choose the wrong magnetic order, or give one to a crystal that really has none."], "values": {"filled_shells": {"V 3d": {"electrons_per_atom": 3.5, "centre_eV": -1.31, "lower_mark_eV": -5.3, "upper_mark_eV": -0.3}, "Sb 5s": {"electrons_per_atom": 1.6, "centre_eV": -8.12, "lower_mark_eV": -11.0, "upper_mark_eV": -2.5}, "Sb 5p": {"electrons_per_atom": 1.5, "centre_eV": -5.61, "lower_mark_eV": -7.7, "upper_mark_eV": -2.4}, "O 2p": {"electrons_per_atom": 5.0, "centre_eV": -5.25, "lower_mark_eV": -8.3, "upper_mark_eV": -3.2}, "Cl 3p": {"electrons_per_atom": 5.5, "centre_eV": -4.12, "lower_mark_eV": -6.0, "upper_mark_eV": -2.6}}, "shares_within_0.3_eV_of_the_valence_band_top_percent": {"V 3d": 81, "O 2p": 14, "Cl 3p": 2, "Sb 5p": 2, "the rest": 1}, "shares_within_0.3_eV_of_the_conduction_band_bottom_percent": {"Sb 5p": 63, "V 3d": 9, "O 2p": 6, "Cl 3p": 5, "Sb 5s": 1, "the rest": 16}, "shares_of_the_highest_filled_state_percent": {"V 3d": 80, "O 2p": 15, "Cl 3p": 2, "Sb 5p": 1, "the rest": 1}, "shares_of_the_lowest_empty_state_percent": {"Sb 5p": 62, "V 3d": 12, "Cl 3p": 6, "O 2p": 3, "Sb 5s": 1, "the rest": 17}}, "structure": {"cell": {"a": 5.127, "b": 4.22, "c": 7.383, "beta": 94.45}, "sites": [["V", "2e", 0.0261, 0.25, 0.3741], ["Sb", "2e", 0.2241, 0.25, 0.9046], ["O", "2e", 0.0136, 0.25, 0.6652], ["O", "2e", 0.932, 0.25, 0.0842], ["Cl", "2e", 0.5043, 0.25, 0.3301]], "relaxed_in": "r²SCAN+U (U = 1 eV on V)", "starting_structure": "a calculated one from the Open Quantum Materials Database"}, "ground_state": {"method": "r²SCAN+U", "program": "our DFT code", "energy_above_hull_meV_per_atom": 190, "magnetic_order": "antiferromagnetic"}, "run_times": {"this_property": ["Our DFT code, r²SCAN+U single point with density of states (10 atoms, 120 k-points, 1,144-point k-mesh for the density of states, spin-polarised): 81 s on 16 vCPUs (Intel Xeon)."]}}